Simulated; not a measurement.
{"formula": "Rb6TeI2Br2", "space_group": "C2/m", "property": "relaxed structure and formation energy", "method": {"name": "r²SCAN+rVV10", "program": "dft"}, "notes": ["A learned potential took the relaxation's first steps, and DFT finished it. No distortion of lower symmetry was looked for, except any that an order of spins or orbitals brings, so the crystal may be unstable against one.", "The values with spin–orbit coupling rest on a further run, with no atom moved. All the others leave it out.", "The hull is built from a list of measured and predicted phases of these elements, in the same method. Most of those were relaxed by a learned potential and then loosely by DFT, which in a few left the potential's cell as it was.", "A label such as Rb1 counts that element's sites, in the structure's order.", "The formation energy is relative to bcc Rb, trigonal Te, solid I₂ and solid Br₂.", "Our list of phases has no other structure of this formula, so none was compared.", "The gap in r²SCAN+rVV10 is typically 20 to 30% too narrow, by our tests.", "With spin–orbit coupling a gap in r²SCAN+rVV10 is usually too narrow, so it needn't be nearer the real one than the gap without."], "values": {"formation_energy_eV_per_atom": -1.598, "energy_above_hull_meV_per_atom": 72, "cohesive_energy_eV_per_atom": 2.81, "band_gap_eV": 1.81, "gap_is_direct": true, "least_direct_gap_eV": 1.81, "density_g_per_cm3": 3.13, "volume_Å3_per_atom": 50.79, "magnetic_order": "none", "formation_energy_with_spin_orbit_eV_per_atom": -1.591, "band_gap_with_spin_orbit_eV": 1.66, "least_direct_gap_with_spin_orbit_eV": 1.66, "dimensions_of_bonding": 3, "is_polar": false, "nearest_neighbours_Å": {"Rb–Br": 3.4, "Rb–Te": 3.44, "Rb–I": 3.65}, "neighbours": {"Rb1": "1 Te at 3.44 Å, 2 Br at 3.46 Å and 2 I at 3.72 Å [RbTeBr₂I₂ square pyramid]", "Rb2": "2 Br at 3.40 and 3.51 Å, 1 Te at 3.52 Å and 2 I at 3.65 and 3.71 Å [RbBr₂TeI₂ square pyramid]", "Te": "6 Rb (2 at 3.44 and 4 at 3.52 Å)", "I": "6 Rb (2 at 3.65, 2 at 3.71 and 2 at 3.72 Å)", "Br": "6 Rb (2 at 3.40, 2 at 3.46 and 2 at 3.51 Å)"}, "lowest_mixture_of_other_formulas": [{"formula": "RbBr", "space_group": "Pm-3m", "share_of_atoms": 0.364, "formation_energy_eV_per_atom": -1.985, "structure_is_from": "the Materials Project"}, {"formula": "RbI", "space_group": "Fm-3m", "share_of_atoms": 0.364, "formation_energy_eV_per_atom": -1.71, "structure_is_from": "the Materials Project"}, {"formula": "Rb2Te", "space_group": "Pnma", "share_of_atoms": 0.273, "formation_energy_eV_per_atom": -1.198, "structure_is_from": "the Materials Project"}], "energy_above_that_mixture_meV_per_atom": 72}, "structure": {"cell": {"a": 8.699, "b": 15.394, "c": 8.87, "beta": 109.82}, "sites": [["Rb", "4i", 0.2466, 0, 0.7676], ["Rb", "8j", 0.2297, 0.1761, 0.2153], ["Te", "2a", 0, 0, 0], ["I", "4h", 0, 0.1721, 0.5], ["Br", "4g", 0, 0.3415, 0]], "relaxed_in": "r²SCAN+rVV10", "before_relaxation": {"source": "a calculated one from the Alexandria database", "space_group": "C2/m", "cell": {"a": 8.982, "b": 15.573, "c": 9.105, "beta": 110.09}, "sites": [["Rb", "4i", 0.2401, 0, 0.7739], ["Rb", "8j", 0.2257, 0.1758, 0.2142], ["Te", "2a", 0, 0, 0], ["I", "4h", 0, 0.1732, 0.5], ["Br", "4g", 0, 0.3418, 0]]}}, "notes_on_the_results": {"notes": ["The RbBr in the mixture lies 3 meV per atom below its usual form, which is in space group Fm-3m (COD 9009737).", "No moments survive from a start with parallel spins.", "The band gap is direct, at Γ."], "on_the_method": {"known_error": "On compounds with a large volume per atom in our tests, it missed measured formation enthalpies by 0.06 eV per atom and volumes by 1.7% on average. Its competing phases and elements may have used any of our builds. Put on one zero, their energies agreed within 0.13 meV per atom in nine of ten, but about one magnetic run in fifty ended in another state."}}, "run_times": {"relaxation_and_ground_state": ["The learned potential PET-MAD, first guess at the structure, which DFT may not use (11 atoms): 14 s on 4 vCPUs (Intel Xeon).", "r²SCAN+rVV10 single point (11 atoms, 3×3×3 k-mesh, spin-polarised): 7 s on 16 vCPUs (Intel Xeon).", "r²SCAN+rVV10 single point (11 atoms, 18 k-points): 18 s on 4 vCPUs (Intel Xeon).", "r²SCAN+rVV10 relaxation, 2 runs (11 atoms): 16 s (3×3×3 k-mesh, 7 steps) and 21 s (80 k-points, 2 steps) on 16 vCPUs (Intel Xeon).", "r²SCAN+rVV10 single point with band energies (11 atoms, 3×3×3 k-mesh, bands at 48 k-points): 14 s on 16 vCPUs (Intel Xeon).", "r²SCAN+rVV10 single point with band energies (11 atoms, 3×3×3 k-mesh, bands at 10 k-points): 24 s on 4 vCPUs (Intel Xeon).", "r²SCAN+rVV10+SOC single point with band energies, 2 runs (11 atoms, 18 k-points): 28 s (bands at 9 k-points) and 33 s (with a search for the band edges over many further k-points) on 16 vCPUs (Intel Xeon).", "Together these used 35 vCPU-minutes."]}}